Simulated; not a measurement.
{"formula": "Tl2Te3", "space_group": "Cc", "property": "relaxed structure and ground state", "method": {"name": "r²SCAN", "program": "VASP 6.6.1", "in_general": "The crystal is relaxed with density functional theory in VASP, a plane-wave PAW code, using r²SCAN, a meta-GGA functional, with spin. DFT starts from a learned potential's guess (PET-MAD or PET-OMat) where that lies near the starting structure, and from the starting structure too where the guess goes far. A few collinear magnetic orders are tried wherever a moment survives, and the relaxation keeps the starting symmetry unless such an order lowers it. All this is at 0 K, for perfectly ordered crystals, without zero-point energy, spin–orbit coupling, a Hubbard U or long-range dispersion forces. VASP gives the energies, forces and stresses, and our own optimiser moves the atoms and the cell, with the stress corrected for the finite cutoff.", "caveats": ["Spin–orbit coupling, which is left out, may narrow or close this gap. In our tests on 202 insulators with thallium, pooled over methods from PBE and r²SCAN to hybrids and G₀W₀, it took 0.15 eV off the gap in the median, and up to 1.0."]}, "structure": {"cell": {"a": 12.109, "b": 6.842, "c": 10.402, "beta": 122.09}, "sites": [["Tl", "4a", 0, -0.0007, 0], ["Tl", "4a", 0.0755, 0.4171, 0.7515], ["Te", "4a", 0.273, 0.2366, 0.5291], ["Te", "4a", 0.2891, 0.3546, 0.1432], ["Te", "4a", 0.3268, 0.0479, 0.7986]], "relaxed_in": "r²SCAN", "starting_structure": "a calculated one from the Materials Project", "before_relaxation": {"space_group": "Cc", "cell": {"a": 12.097, "b": 6.817, "c": 10.457, "beta": 122.33}, "sites": [["Tl", "4a", 0, 0.005, 0], ["Tl", "4a", 0.0784, 0.4161, 0.7489], ["Te", "4a", 0.2714, 0.2302, 0.5261], ["Te", "4a", 0.2907, 0.3603, 0.1401], ["Te", "4a", 0.3293, 0.0441, 0.7971]]}}, "values": {"volume_Å3_per_atom": 36.51, "density_g_per_cm3": 7.2, "formation_energy_eV_per_atom": -0.205, "cohesive_energy_eV_per_atom": 2.4, "band_gap_eV": 0.64, "least_direct_gap_eV": 0.87, "magnetic_order": "none"}, "notes_on_the_results": {"notes": ["Relaxed Tl₂Te₃: space group Cc, 10 atoms in the primitive cell, 36.51 Å³ per atom, 7.20 g/cm³", "Neighbours: Tl1 has 7 Te at 3.35 to 3.85 Å and 1 Tl at 3.64 Å [1 more Te at 4.27 Å]. Tl2 has 8 Te at 3.42 to 4.03 Å and 1 Tl at 3.64 Å [1 more Te at 4.30 Å]. Te1 has 2 Te at 2.83 and 3.00 Å (96° apart) and 4 Tl at 3.43 to 3.81 Å. Te2 has 2 Te at 3.00 and 3.10 Å and 6 Tl at 3.35 to 3.85 Å. Te3 has 2 Te at 2.83 and 3.10 Å (90° apart) and 5 Tl at 3.42 to 4.03 Å.", "DFT ends in this structure both from the starting structure and from a learned potential's guess.", "Formation energy: −0.205 eV per atom, from hcp Tl (space group P6_3/mmc) and trigonal Te (space group P3_121).", "Magnetism: no moments survive from a start with parallel spins.", "Band gap (r²SCAN): 0.64 eV, indirect, from a point near k = (0.42, 0, −0.53) to a point near k = (0, 0.43, 0). The least direct gap is 0.87 eV, at a point near k = (0.04, 0.54, 0). Spin–orbit coupling, which is left out, may narrow or close this gap. In our tests on 202 insulators with thallium, pooled over methods from PBE and r²SCAN to hybrids and G₀W₀, it took 0.15 eV off the gap in the median, and up to 1.0. Here k is in the reciprocal axes of the conventional cell."]}, "run_times": {"this_calculation": ["VASP, r²SCAN single point, 2 runs (10 atoms, spin-polarised, light settings): 90 s (12 k-points) and 93 s (15 k-points) on 4 vCPUs (AMD EPYC).", "The learned potential PET-OMat, finite-difference Hessian to precondition DFT's relaxation, 4 runs (10 atoms): 9 to 10 s each on 4 vCPUs (Intel Xeon), summing to 37 s.", "VASP, r²SCAN relaxation, 4 runs (10 atoms): from 2.1 min (12 k-points, 3 steps) to 13 min (36 k-points, 8 steps) on 16 vCPUs, summing to 21 min.", "VASP, r²SCAN single point with band energies (10 atoms, 60 k-points, bands at 191 k-points): 6.8 min on 16 vCPUs (Intel Xeon).", "Together these used 7.8 vCPU-hours."]}}